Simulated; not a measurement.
{"formula": "Li2(OH)I", "space_group": "Pnma", "property": "point defect", "of": {"defect": "F on O's site"}, "method": {"name": "r²SCAN supercell at one k-point, searched from several starting structures in PBEsol, corrected for its size, and set against HSE06's band edges", "program": "VASP 6.6.1, with our DFT code for the band edges and the permittivity, and pydefect 0.10.1 for the correction"}, "notes": ["Charges from +1 to −1 were calculated, in a supercell of 80 atoms whose images lie 12.3 Å apart. There, at one mean-value k-point, away from Γ, VASP relaxed nine defect structures with PBEsol, and then, with r²SCAN, the best at each charge that the defect held. A relaxation stops, often at its first step in the second functional, once it is predicted to gain under 4 meV more in the first or 8 meV in the second, and that gain is counted. One that runs out of steps may have up to 50 meV left. The size correction (after Kumagai and Oba) uses a static permittivity of 4.3 to 5.0 by axis.", "The remaining notes are on the crystal's structure and ground state.", "The gap in r²SCAN is typically 20 to 30% too narrow, by our tests.", "With spin–orbit coupling a gap in r²SCAN is usually too narrow, so it needn't be nearer the real one than the gap without."], "caution": "Some of these results are doubtful; see the notes after them.", "structure": {"cell": {"a": 10.335, "b": 5.556, "c": 6.664}, "sites": [["Li", "8d", 0.1095, 0.0004, 0.061], ["O", "4c", 0.4804, 0.25, 0.4177], ["H", "4c", 0.4499, 0.25, 0.2804], ["I", "4c", 0.3258, 0.25, 0.9154]], "relaxed_in": "r²SCAN", "starting_structure": "a calculated one from the Materials Project"}, "values": {"host_band_gap_eV": 5.45, "stable_charges": [1, -1], "transition_levels": [{"charges": "+1/-1", "above_valence_band_eV": 2.77, "below_conduction_band_eV": 2.69}], "formation_energy_with_fermi_level_at_valence_band_top_eV": {"+1": 0.34, "0": 3.22, "-1": 5.88}, "formation_energy_with_fermi_level_in_mid_gap_eV": 3.07, "growth_for_these_energies": {"favours_the_defect": "most", "chemical_potentials_from_elements_at_0_K_eV": {"F": -4.62, "O": -2.62}, "in_equilibrium_with": ["H₂ gas at 1000 K and 1 bar", "solid LiI from the Materials Project", "solid LiF from the Materials Project"]}, "capture_of_a_carrier": {"charge_before": 0, "captures": "electron", "zero_phonon_line_eV": 2.8, "relaxation_energy_eV": 1.71, "mean_phonon_energy_meV": 47, "huang_rhys_factor": null, "classical_barrier_to_nonradiative_capture_eV": 0.17, "emission_peak_if_radiative_eV": 1.09, "emission_width_at_300_K_eV": 0.79}}, "ground_state": {"method": "r²SCAN", "program": "our DFT code", "energy_above_hull_meV_per_atom": 0, "magnetic_order": "none"}, "notes_on_the_results": {"notes": ["Aligned by the mean electrostatic potential, HSE06's valence-band top lies 0.39 eV below r²SCAN's, and its conduction-band bottom 0.08 eV above r²SCAN's, whose gap is 4.97 eV with the supercell's settings. These values leave out spin–orbit coupling, which narrows the ground state's gap by 0.24 eV. Unless it is said below, a deep level stays put while those edges move, so its depth changes by that edge's shift.", "The level (+1/−1) takes more than one electron at once (negative U), and there the charge 0 lies 0.11 eV higher.", "At a charge of +1, it has 1 H at 1.03 Å, where O had 1 H at 0.97 Å, and lies 0.3 Å off the site. At a charge of −1, it has 4 Li at 1.80 to 1.94 Å, where O had 1 H at 0.97 Å and 4 Li at 1.93 Å (of which 1 H is now 2.77 Å away), and lies 0.3 Å off the site, and one H atom has moved 2.1 Å away from the defect's site.", "At a charge of 0 the defect can capture an electron from the conduction-band bottom, which frees 2.80 eV. The atoms then move, by 10.7 amu^½ Å in mass-weighted distance, and give 1.71 eV to phonons, so the emission peaks at 1.09 eV. Of that relaxation, 0.28 eV is the correction for the cell's size, mostly for the ions' polarisation beyond it. The motion and its forces are only those within the cell. By the forces that set off that motion, the phonons' mean energy is 47 meV, and so the Huang–Rhys factor is 37. That makes the band 0.67 eV wide at half its height in the cold, and 0.79 eV at 300 K. The two states' parabolas cross 0.17 eV up, which is the classical barrier to capture without light. Any error in HSE06's gap passes into these energies. This capture is at the level (0/−1), 2.65 eV above the valence-band top and 2.80 eV below the conduction-band bottom. That isn't among the levels above, since the state at a charge of 0 misses being stable by 0.11 eV where it comes nearest. In that state, with one unpaired electron and 64% of the atoms' spin on one H, it has 4 Li at 1.86 to 1.89 Å, where O had 1 H at 0.97 Å and 4 Li at 1.93 Å (of which 1 H is now 2.77 Å away), and lies 0.4 Å off the site, and one H atom has moved 2.3 Å away from the defect's site. Stiff modes rule the phonons' mean energy, and far softer ones the atoms' motion, so that Huang–Rhys factor can't be trusted. In our tests in GaN, this method's emission peaks were 0.15 to 0.9 eV too low.", "F₂, H₂, I₂ and O₂ are taken as no richer than at 1000 K and 1 bar, and all else is at 0 K.", "Only the nearest neighbours are listed, so longer bonds may be left out. HSE06 often makes so wide a gap too narrow, by a few tenths of an eV or, in the widest, by over 2 eV, so levels may lie further from one edge or both than is given, and one just inside the true gap may be missed. The edges' error also passes into the formation energies of charged states, and of those with a shallow or localised carrier.", "The remaining notes are on the crystal's structure and ground state.", "The competing phase LiI in space group P6_3mc has its ions in tetrahedra, and isn't the usual form, which is rock salt."], "on_the_method": {"known_error": "Twenty donors' levels were 0.15 eV from measured ones on average, but the seven deeper than 0.1 eV were 0.4 off and the worst 1.4; formation energies were 0.5 eV off for Schottky and Frenkel pairs, nearly all in halides, and a like calculation of neutral oxygen vacancies was 0.8 eV off."}}, "run_times": {"this_property": ["Our DFT code, r²SCAN single point (20 atoms, 24 k-points): 11 s on 4 vCPUs (AMD EPYC).", "Our DFT code, HSE06 single point with band energies (20 atoms, 18 k-points, bands at 2 k-points): 52 s on 16 vCPUs (AMD EPYC).", "Our DFT code, r²SCAN single point with band energies (20 atoms, 64 k-points, bands at 4 k-points): 17 s on 4 vCPUs (AMD EPYC).", "Our DFT code, r²SCAN DFPT Γ-point phonons, permittivity and Born charges with their ground state (20 atoms, 24 k-points, further k-points of its own for the field's response): 28 s on 16 vCPUs (AMD EPYC).", "pydefect, finite-size charge corrections, 10 runs: 2 to 3 s each on 4 vCPUs (Intel Xeon), summing to 21 s.", "Its runs, timed or not, include those on the perfect crystal, and any on an element, but not those behind its hull of competing phases."]}}